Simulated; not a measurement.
{"formula": "La2Pd4Zn3Ge", "space_group": "P-4m2", "property": "electric field gradients and quadrupole couplings", "method": {"name": "r²SCAN", "program": "our DFT code", "known_error": "In our tests on 74 crystals, 83 quadrupole couplings of various elements lay typically 10% from the measured ones, and within 25% four times in five, though small ones can be far off."}, "notes": ["The gradients are for atoms at rest. Vzz is the tensor's principal value of largest size. A coupling is the size of eQVzz/h, for the isotope's tabulated quadrupole moment Q (Stone, IAEA, INDC(NDS)-0833, 2021). A site's number counts its element's sites in the structure's order."], "caution": "Some of these results are doubtful; see the notes after them.", "structure": {"cell": {"a": 4.502, "c": 9.599}, "sites": [["La", "2g", 0, 0.5, 0.2439], ["Pd", "1a", 0, 0, 0], ["Pd", "1b", 0.5, 0.5, 0], ["Pd", "2g", 0, 0.5, 0.6176], ["Zn", "1c", 0.5, 0.5, 0.5], ["Zn", "2g", 0, 0.5, 0.8775], ["Ge", "1d", 0, 0, 0.5]], "relaxed_in": "r²SCAN", "starting_structure": "a calculated one from the Alexandria database"}, "values": {"sites": {"La": {"Vzz_1e21_V_per_m2": 3.0, "asymmetry": 0.37, "Vzz_axis": "at right angles to c", "isotope": "139La", "quadrupole_coupling_size_MHz": 14.9, "highest_NQR_line_MHz": 3.16}, "Pd1": {"Vzz_1e21_V_per_m2": 9.81, "asymmetry": 0.0, "isotope": "105Pd", "quadrupole_coupling_size_MHz": 157, "highest_NQR_line_MHz": 47.0}, "Pd2": {"Vzz_1e21_V_per_m2": 10.7, "asymmetry": 0.0, "isotope": "105Pd", "quadrupole_coupling_size_MHz": 171, "highest_NQR_line_MHz": 51.2}, "Pd3": {"Vzz_1e21_V_per_m2": 7.28, "asymmetry": 0.65, "isotope": "105Pd", "quadrupole_coupling_size_MHz": 116, "highest_NQR_line_MHz": 32.6}, "Zn1": {"Vzz_1e21_V_per_m2": 2.95, "asymmetry": 0.0, "isotope": "67Zn", "quadrupole_coupling_size_MHz": 8.69, "highest_NQR_line_MHz": 2.61}, "Zn2": {"Vzz_1e21_V_per_m2": -2.55, "asymmetry": 0.28, "isotope": "67Zn", "quadrupole_coupling_size_MHz": 7.51, "highest_NQR_line_MHz": 2.22}, "Ge": {"Vzz_1e21_V_per_m2": -2.16, "asymmetry": 0.0, "isotope": "73Ge", "quadrupole_coupling_size_MHz": 10.2, "highest_NQR_line_MHz": 1.7}}}, "ground_state": {"method": "r²SCAN", "program": "our DFT code", "energy_above_hull_meV_per_atom": 53, "magnetic_order": "none"}, "notes_on_the_results": {"notes": ["The gradient at Pd1, Pd2 and Pd3 is what is left of large parts that cancel. In our repeats of gradients over 0.3 × 10²¹ V/m² that passed our other checks, our DFT code's and VASP's sizes differed by over a quarter at 3 of 36 sites of Pd and 12 of 55 of Pt.", "At Pd1, Pd2, Pd3, Zn1, Zn2 and Ge, a coarser mesh of k-points may change the gradient by up to a quarter, or by 0.04 × 10²¹ V/m² where it is small."]}, "run_times": {"this_property": ["Our DFT code, r²SCAN single point with electric field gradients (10 atoms, 1,944 k-points): 38 s on 16 vCPUs (AMD EPYC).", "Our DFT code, r²SCAN single point with electric field gradients (10 atoms, 968 k-points): 93 s on 4 vCPUs (Intel Xeon).", "Together these used 16 vCPU-minutes."]}}